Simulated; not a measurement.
{"formula": "Hf3Pd3Sb4", "space_group": "I-43d", "property": "band gap under pressure", "method": {"name": "r²SCAN, from cells of slightly less and more volume with the shape and atoms relaxed, at 0 K", "program": "dft", "known_error": "In our tests of r²SCAN on nine mostly stiff crystals without moments, the gap's dE/d ln V was on average 1.0 eV from the measured one and its dE/dP 7 meV per GPa, though a soft crystal's error per GPa can be many times that."}, "notes": ["The slopes leave out spin–orbit coupling, which can change them."], "caution": "Some of these results are doubtful; see the notes after them.", "values": {"gap_slope_with_pressure_meV_per_GPa": -0.2, "gap_slope_with_log_volume_eV": 0.03, "least_direct_gap_slope_with_log_volume_eV": -0.99, "hydrostatic_bulk_modulus_GPa": 129}, "structure": {"cell": {"a": 9.375}, "sites": [["Hf", "12a", 0.375, 0, 0.25], ["Pd", "12b", 0.875, 0, 0.25], ["Sb", "16c", 0.09, 0.09, 0.09]], "relaxed_in": "r²SCAN", "starting_structure": "a calculated one from the Alexandria database"}, "ground_state": {"method": "r²SCAN", "program": "dft", "energy_above_hull_meV_per_atom": 91, "band_gap_eV": 0.81, "band_gap_with_spin_orbit_eV": 0.79, "magnetic_order": "none"}, "notes_on_the_results": {"notes": ["With 2% less and more volume (steps of 0.02 in ln V), and the shape and atoms relaxed, the pressure changes by +2.69 and −2.45 GPa, which is a bulk modulus of 129 GPa.", "The r²SCAN gap changes by −1 meV when squeezed and by 0 meV when stretched, so dE/d ln V is 0.03 eV and dE/dP is −0.2 meV per GPa.", "The least direct gap changes by +19 meV when squeezed and by −21 meV when stretched, so its dE/d ln V is −0.99 eV and its dE/dP is 7.7 meV per GPa.", "A slope of under 1 eV in the volume is within the method's error, so even its sign is unsure.", "The remaining notes are on the crystal's structure and ground state.", "Without spin–orbit coupling, a narrow gap in r²SCAN of a compound of Sb, Te, Hg or Tl can be too wide as well as too narrow."]}, "run_times": {"this_property": ["r²SCAN relaxation in a fixed cell, 3 runs (20 atoms, 5×5×5 k-mesh): from 19 s (2 steps) to 30 s (3 steps) on 16 vCPUs (Intel Xeon), summing to 69 s.", "r²SCAN single point with band energies, 3 runs (20 atoms, 4×4×4 k-mesh, bands at 11 k-points): 48 to 64 s each on 4 vCPUs (Intel Xeon), summing to 2.7 min.", "Together these used 29 vCPU-minutes."]}}